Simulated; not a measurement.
{"property": "adsorption energy beyond DFT", "adsorbate": "MoF6", "adsorbate_name": "molybdenum hexafluoride", "adsorbate_formula": "F6Mo", "surface": "Ru(0001), with a full layer of H in fcc hollows", "series": ["Adsorption of compounds of Mo on Ru(0001), with a full layer of H in fcc hollows, changing the ligands", "Adsorption of the compounds MF6 on Ru(0001), with a full layer of H in fcc hollows, changing the central atom M", "Adsorption of MoF6 on Ru(0001), changing how the surface is ended"], "definition": "The energy of the slab with one adsorbate, less those of the relaxed clean slab and the free adsorbate, so that a negative one means binding. It has no zero-point, thermal or spin–orbit term.", "slab": "The slab was cut from the bulk crystal, with 4 atomic layers. The lowest 2 are held at the bulk's places. Its cell has 64 Ru and 16 H, and one adsorbate on one side, which is 0.99 per nm².", "structures": "A value beyond DFT is from single points in our DFT code on r²SCAN+rVV10's lattice and structures, and not at its own minimum. The structure with the adsorbate is the lowest found in which it stays whole, from poses that learned potentials proposed. No atom of it is within bonding distance of the surface, and it has no ordinary hydrogen bond.", "methods": {"RPA": "Exact exchange and the RPA's correlation on PBEsol's orbitals, with PAW, cutoffs of 570 eV for the orbitals and 200 eV for the response, and our DFT code's own corrections for that cutoff and for the mesh. It takes the whole slab, without spin, in a cell 24 Å high, with a shifted 2×2 mesh, and the free adsorbate in a box. The slab has Fermi–Dirac smearing of 0.1 eV.", "the functionals": "Plane-wave PAW DFT in our DFT code, with a dipole correction and Gaussian smearing of 0.2 eV, extrapolated to none. r²SCAN+rVV10 relaxed the slabs at a cutoff of 570 eV with a shifted 2×2 mesh, and their energies are single points with a shifted 3×3 mesh. rev-vdW-DF2 and vdW-DF2 each relaxed the lowest structure and its references again, with no search of its own (so a looser form may be lower in it) and with the slab scaled to its own lattice, at 510 eV (570 for vdW-DF2). VASP 6.6.1 repeated the main single points at 600 eV, from two starts of the spins and with a free moment. Its slabs had real-space projectors, and each of their starts began with a rough run in RPBE. The free adsorbate is in a box, at Γ with 0.01 eV of smearing. Our DFT code's cutoffs are the middle of a smooth edge, and its single points have its search for lower electronic states. The slab's runs have no spin, and that with the adsorbate was tested for a magnetic state."}, "known_errors": {"beyond DFT": "This sort of face and adsorbate is unchecked against measurements. Against 16 measured energies of NH₃ and small organic molecules on Cu, Ag, Au and Pt, RPA erred by 0.12 eV (18%) on average, and missed our marks for changes between like cases; r²SCAN+rVV10 erred by 0.22 eV (31%) in the same cases. In tests of convergence alone, a finer mesh or a higher response cutoff moved the RPA by 0.01 eV (1%) on average.", "the functionals": "This sort of face wasn't checked against measurements. On others r²SCAN+rVV10 mostly bound small adsorbates too strongly, with mean errors of 23% for atoms, radicals and CO on bare metals, 31% for other molecules there and 41% on bare conducting compounds. Against the RPA on its own structures, on Cu, Ru, Mo and TiN, r²SCAN+rVV10 bound molecules more strongly by 0.42 eV on average (44%, in 38 cases), and atoms and radicals by 0.45 eV (12%, in 17). rev-vdW-DF2 did so by 21% and 13%. In 70 random cases, two searches that were at least as thorough as this one differed by over 0.05 eV in five (by up to 1.2 eV, or about 50%), and in a sixth only one of them found a minimum with the molecule whole. So a lower structure is missed in a few per cent or more. In 25 cases, 1.3 to 2 times the area moved the energy by 0.02 eV on average (1%), and 0.19 at most. On ten metallic faces two more held layers moved CO's and O's energies by 0.06 eV on average (2%), and by 0.13 at most."}, "adsorption_energy_eV": {"RPA": -0.54, "r²SCAN+rVV10": -0.58, "rev-vdW-DF2": -0.47, "vdW-DF2": -0.62}, "agreement": "All the methods agree on the sign.", "structure": {"about": "In Å, from the slab's nearest atom, with z along the outward normal.", "cell_ang": [[10.788, 0.0, 0.0], [-5.394, 9.343, 0.0], [0.0, 0.0, 28.0]], "adsorbate": ["Mo 0.01 1.57 3.28", "F -1.29 0.82 2.18", "F 1.32 2.32 4.32", "F -1.30 2.32 4.32", "F 0.00 3.07 2.18", "F 0.01 0.05 4.31", "F 1.30 0.82 2.17"], "nearest_atoms_of_the_slab": ["H 0.00 0.00 0.00", "H 1.37 2.37 0.00", "H -1.36 2.37 0.00", "H 2.72 0.01 0.01", "H -2.72 0.01 0.01", "H 0.00 4.72 0.01", "Ru 1.35 0.80 -1.02", "Ru -1.35 0.80 -1.02", "Ru 0.00 3.14 -1.02", "H 1.35 -2.31 0.02", "H 4.04 2.35 0.02", "H -1.35 -2.31 0.02", "H 2.69 4.69 0.02", "H -4.04 2.35 0.02", "H -2.69 4.69 0.02"]}, "run_times": ["the RPA on PBEsol's orbitals, in our DFT code (87 atoms): 213 s on one H100.", "the RPA on PBEsol's orbitals, in our DFT code (80 atoms): 182 s on one H200.", "the RPA on PBEsol's orbitals, for the free adsorbate, in our DFT code (7 atoms): 25 s on one H100."]}